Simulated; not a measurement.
{"formula": "Na4Ce3PaSe8", "space_group": "R-3m", "property": "orbital make-up of the electronic states", "method": {"name": "r²SCAN+rVV10, with Löwdin's projections of the states", "program": "our DFT code", "known_error": "In our tests on 61 crystals, our DFT code and VASP agreed within 0.05 eV on a centre and 1 point on a share nine times in ten, but another choice of orbitals often changes a share by 10 to 60% of itself, and typically moves a centre by 0.1 eV, or by 0.3 for an early metal's d and 0.7 for a metal's p."}, "notes": ["Our DFT code projects the states on free atoms' orbitals, made orthogonal by Löwdin's method, and our own script averages over energy, so counts and shares are approximate.", "A shell's centre is the mean energy of the middle 80% of its filled states, over all its element's atoms, and its marks are the means around their 10% and 90% points. Its count includes its share of the bonds, so a formally empty shell has one too.", "Energies are from the Fermi level, and states are counted down to −12 eV, or −17 for Ce 5d, Pa 6d and Se 4p. A shell may have gaps between its marks, so its centre is a mean and needn't be a level. Weight in a distant band can pull a mark far out, and the centre too.", "In reality the 5f states of Pa are much changed by spin–orbit coupling and by correlation, which are left out, so their figures are only a rough guide.", "Densities of states are of both spins, and are converged to about 5%, except beside narrow peaks and in dips. Those at the Fermi level are averaged over about 0.1 eV, so beside a steep edge they take in its tail.", "The rest of the states lies in shells that aren't named, such as most elements' outer s, or in no orbital, as between the atoms. Most metals' empty p shells aren't projected on, so their neighbours' counts and shares take in part of that weight.", "The d shells of Ce and Pa are wide enough to take in part of the neighbours' states, so their weight in the filled states and at the Fermi level can be too high.", "These states are calculated without spin–orbit coupling, which would split Ce 4f and Se 4p.", "The remaining notes are on the crystal's structure and ground state.", "Few compounds of Pa have been made, so a missing competing phase is likelier than usual.", "r²SCAN leaves the 4f electron of trivalent Ce at the Fermi level, which can make an insulator a metal. A partly filled 4f shell has several states in r²SCAN, and a calculation can end in one that is up to 0.1 eV per atom above the lowest.", "A partly filled 5f shell has several states in r²SCAN, and a calculation can end in one that is up to 0.1 eV per atom above the lowest, with another gap and another ranking of the magnetic orders.", "r²SCAN+rVV10 can give a metal moments that are too large, or that the real one lacks, and can choose the wrong order."], "caution": "The crystal's structure or ground state is in some doubt; see the notes after the results.", "structure": {"cell": {"a": 8.543, "c": 20.585}, "sites": [["Na", "3a", 0, 0, 0], ["Na", "9e", 0.5, 0, 0], ["Ce", "9d", 0.5, 0, 0.5], ["Pa", "3b", 0, 0, 0.5], ["Se", "6c", 0, 0, 0.2475], ["Se", "18h", 0.163, 0.837, 0.5802]], "relaxed_in": "r²SCAN+rVV10", "starting_structure": "a calculated one from the Alexandria database"}, "values": {"filled_shells": {"Ce 5d": {"electrons_per_atom": 1.8, "centre_eV": null, "lower_mark_eV": null, "upper_mark_eV": -2.5}, "Ce 4f": {"electrons_per_atom": 1.2, "centre_eV": -0.98, "lower_mark_eV": -2.9, "upper_mark_eV": -0.6}, "Pa 6d": {"electrons_per_atom": 2.2, "centre_eV": null, "lower_mark_eV": null, "upper_mark_eV": -3.3}, "Pa 5f": {"electrons_per_atom": 1.9, "centre_eV": -1.04, "lower_mark_eV": -3.6, "upper_mark_eV": -0.1}, "Se 4p": {"electrons_per_atom": 4.7, "centre_eV": -3.78, "lower_mark_eV": -4.9, "upper_mark_eV": -2.9}}, "states_at_the_fermi_level_per_eV_per_atom": 0.47, "mean_states_per_eV_per_atom_in_ranges_from_the_fermi_level": {"−1.5 to 0 eV": 0.21, "−0.3 to 0 eV": 0.21, "0 to 0.3 eV": 1.18, "0 to 1.5 eV": 2.03}, "shares_at_the_fermi_level_percent": {"Ce 4f": 39, "Pa 5f": 28, "Ce 5d": 19, "Pa 6d": 7, "Se 4p": 4, "the rest": 4}, "states_at_the_fermi_level_per_eV_per_atom_of_its_element": {"Ce 5d": 0.47, "Ce 4f": 0.97, "Pa 6d": 0.52, "Pa 5f": 2.13, "Se 4p": 0.033}}, "ground_state": {"method": "r²SCAN+rVV10", "program": "our DFT code", "energy_above_hull_meV_per_atom": 19, "magnetic_order": "ferromagnetic"}, "notes_on_the_results": {"notes": ["Part of Ce 5d lies far down, among the s bands, which pull its lower mark down to −11.9 eV, and can pull its centre too, which comes out at −4.62 eV, so neither is given as a value.", "Part of Pa 6d lies far down, among the s bands, which pull its lower mark down to −13.9 eV, and can pull its centre too, which comes out at −5.32 eV, so neither is given as a value.", "Within 1.5 eV of the Fermi level the density of states, per eV and atom and averaged over about 0.1 eV, is highest (4.44) at +1.20 eV. It stays above half of that from +0.93 to +1.38 eV. Unaveraged, it is under 0.002, as in a gap or a very light band, from about −2.57 to −0.92 eV.", "The remaining notes are on the crystal's structure and ground state.", "The ground state's moments on protactinium are the spins alone, without the orbital moments that spin–orbit coupling brings. The real moments on protactinium, and their order, may be quite different, or they may vanish.", "The ground state's Fermi level lies about 0.4 eV above a gap of about 0.3 eV, with 2 electrons between them for every 16 atoms. r²SCAN puts the filled 5f levels of protactinium too high and the empty ones too low, which can close a gap, and then makes its magnetic order unreliable.", "Spin–orbit coupling takes the ground state's density of states at the Fermi level from 0.47 to 0.61 per eV per atom."]}, "run_times": {"this_property": ["Our DFT code, r²SCAN+rVV10 single point with density of states (16 atoms, 5×5×5 k-mesh, 10×10×10 k-mesh for the density of states, spin-polarised): 15 min on 16 vCPUs (AMD EPYC)."]}}